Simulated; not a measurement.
{"formula": "Ag2ThF6", "space_group": "Immm", "property": "spin–orbit splittings at the band edges", "method": {"name": "r²SCAN with spin–orbit coupling", "program": "dft", "known_error": "In our tests on 11 semiconductors with no atom heavier than tellurium, r²SCAN's split-off energies were typically 5% under the measured ones (in Carrier and Wei, arXiv:cond-mat/0403409), while its gaps are usually too narrow, and its spin splittings have had only one test against measurement (Sakano et al., arXiv:1205.3005)."}, "notes": ["The bands, and so the gap, were made self-consistent with spin–orbit coupling, with no atom moved.", "The crystal has an inversion, which with time reversal keeps every level twofold, so no band's spins are split.", "Coordinates of k are in the reciprocal axes of the conventional cell.", "The remaining notes are on the crystal's structure and ground state.", "r²SCAN puts Cu's and Ag's filled d levels too high, so such a compound's gap is typically 1 to 2 eV too narrow, and can close."], "caution": "Some of these results are doubtful; see the notes after them.", "structure": {"cell": {"a": 4.082, "b": 5.708, "c": 12.14}, "sites": [["Ag", "4i", 0, 0, 0.3232], ["Th", "2a", 0, 0, 0], ["F", "4h", 0, 0.2788, 0.5], ["F", "8l", 0, 0.242, 0.1494]], "relaxed_in": "r²SCAN", "starting_structure": "a calculated one from the Alexandria database"}, "values": {"r²SCAN_gap_without_the_coupling_eV": 2.73, "r²SCAN_gap_with_the_coupling_eV": 2.64, "valence_top_at": "near k = (0, 0, 0.96)", "conduction_bottom_at": "Γ", "valence_spin_splitting_meV": 0, "valence_spin_splitting_coefficient_α_eV_Å": 0, "conduction_spin_splitting_meV": 0, "conduction_spin_splitting_coefficient_α_eV_Å": 0}, "ground_state": {"method": "r²SCAN", "program": "dft", "energy_above_hull_meV_per_atom": 37, "magnetic_order": "none"}, "notes_on_the_results": {"notes": ["Without the coupling, the valence edge at Γ has three levels within 247 meV. With it, the second pair of levels there lies 143 meV lower than the first, and the third 286 meV lower. The closest fit to one threefold level has a split-off energy of 139 meV. That doesn't count as a value, since without the coupling another level lies only 114 meV beyond them, and may be among those pairs.", "Without the coupling, the conduction edge isn't a threefold level that lies clear of the other bands, so it gets no split-off energy."]}, "run_times": {"this_property": ["r²SCAN+SOC single point with band energies (9 atoms, 64 k-points, with a search for the band edges over many further k-points): 19 s on 16 vCPUs (Intel Xeon)."]}}